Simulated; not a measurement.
{"formula": "Cs3USe4", "space_group": "P2/c", "property": "band gap", "method": {"name": "HSE06, without phonons or spin–orbit coupling", "program": "dft", "known_error": "We have no test on such magnets, and in our tests on four magnetic dioxides of actinides HSE06 missed the measured gap by 0.3 eV on average."}, "notes": ["Whether the gap is direct is judged in the zone of the magnetic cell, which is twice as large as the crystal's primitive cell and folds its bands.", "Spin–orbit coupling, which is left out, splits a partly filled f shell, and may change this gap markedly.", "The remaining notes are on the crystal's structure and ground state.", "A partly filled 5f shell has several states in r²SCAN, and a calculation can end in one that is up to 0.1 eV per atom above the lowest, with another gap and another ranking of the magnetic orders.", "The ground state's moments on uranium are the spins alone, without the orbital moments that spin–orbit coupling brings. The real moments on uranium, and their order, may be quite different, or they may vanish.", "r²SCAN puts the filled 5f levels of uranium too high and the empty ones too low, so the real gap may be much wider than r²SCAN's.", "r²SCAN+rVV10 can choose the wrong magnetic order, or give one to a crystal that really has none."], "caution": "The crystal's structure or ground state is in some doubt; see the notes after the results.", "structure": {"cell": {"a": 8.707, "b": 9.75, "c": 7.63, "beta": 108.41}, "sites": [["Cs", "2e", 0, 0.0979, 0.25], ["Cs", "2e", 0, 0.6051, 0.25], ["Cs", "2f", 0.5, 0.3953, 0.25], ["U", "2f", 0.5, 0.89, 0.25], ["Se", "4g", 0.2893, 0.3008, 0.5582], ["Se", "4g", 0.3264, 0.097, 0.007]], "relaxed_in": "r²SCAN+rVV10", "starting_structure": "a guess, made by putting other elements into another crystal's structure, and relaxing or resizing it with learned potentials"}, "values": {"band_gap_eV": 1.98, "gap_type": "indirect", "least_direct_gap_eV": 2.01, "band_gap_with_spin_orbit_eV": null}, "ground_state": {"method": "r²SCAN+rVV10", "program": "dft", "energy_above_hull_meV_per_atom": 0, "band_gap_eV": 1.18, "band_gap_with_spin_orbit_eV": 1.0, "magnetic_order": "antiferromagnetic"}, "notes_on_the_results": {"notes": ["HSE06 with spin–orbit coupling isn't set up here for magnets. The change that the coupling makes in r²SCAN+rVV10 would leave a gap of 1.80 eV, but what it does to this partly filled shell there needn't hold in HSE06.", "The remaining notes are on the crystal's structure and ground state.", "The ground state's band edges weren't searched for again with spin–orbit coupling, so its gap with that may be too wide."]}, "run_times": {"this_property": ["HSE06 single point with band energies, 2 runs (32 atoms, 4 k-points, bands at 8 k-points, spin-polarised): 33 to 39 min each on 32 vCPUs (Intel Xeon).", "PBEsol+U single point, 2 runs (32 atoms, 4 k-points, spin-polarised): 1.9 to 3.0 min each on 4 vCPUs (Intel Xeon).", "PBEsol+U search for the lowest filling of the orbitals (32 atoms, 4 k-points, spin-polarised, light settings): 2.5 min on 16 vCPUs (Intel Xeon).", "Together these used 39 vCPU-hours."]}}